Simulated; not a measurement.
{"formula": "Ba5Os3O15Cl", "space_group": "P6_3cm", "property": "lattice thermal conductivity", "of": {"temperature_K": 600}, "method": {"name": "the phonons' Boltzmann equation with three-phonon, four-phonon and isotope scattering but none by spins, and wave-like tunnelling between branches, on forces from r²SCAN", "program": "The DFT code, phono3py 4.13 and FourPhonon 1.3, with our own scripts for the force constants", "known_error": "In our test of r²SCAN near 300 K on 7 crystals with such strongly damped phonons, it was typically a factor of 1.4 from the measured value, and mostly too low. None of those was a metal or a magnet, or held hydrogen."}, "notes": ["The crystal is taken as perfectly ordered, and any mixing of its elements on one kind of site, as in a solid solution, would usually lower the conductivity, and greatly if their masses differ widely.", "The conductivity is a mean over directions, for the perfect lattice as it is at 0 K, whether or not that survives to this temperature.", "The force constants were fitted to the forces in 30 randomly displaced supercells, with Born charges found by perturbation theory with PBEsol+U, on the crystal as relaxed in that, with a U of 2.5 eV on Os.", "The forces are those of the ferromagnetic state that was calculated, at 0 K. Heat that the spins carry is left out, and so is their scattering of phonons. That scattering would lower the lattice's part, above all where the spins are disordered. In our test at 300 K, MnF₂, MnO and MnTe, and NiO and Fe₂O₃ with a U, came out at 0.7 to 1.4 times their measured conductivities, but Cr₂O₃ at 3.4 times.", "The strongest bonds set the cubic forces' share, which says little of a loosely held atom.", "The carriers' medians are weighted by the heat that each mode carries, and that of the free path needn't be the product of the other two. These medians follow whichever modes still carry the heat, so more scattering can raise them.", "Branches are counted from the lowest at each wavevector.", "The phonons' mesh has 125 wavevectors, and a listed mode's share of the heat is that of all its equivalent wavevectors together. The modes nearest Γ also stand for the longer waves that the mesh misses, so their shares, and those of the lowest frequencies, depend on the mesh. The four-phonon rates are sampled at random, so the lifetime and share of a mode that is scattered mostly that way can be far off.", "Tunnelling between branches is in the conductivity, and is left out of the shares of the heat and of the medians.", "An element's sites are numbered in the order in which the structure lists them.", "The heat capacity and the diffusivity too are the vibrations' alone.", "Wavevectors q are in the reciprocal axes of the conventional cell.", "The values leave out spin–orbit coupling.", "The remaining notes are on the crystal's structure and ground state.", "With spin–orbit coupling a gap in r²SCAN is usually too narrow, so it needn't be nearer the real one than the gap without.", "The magnetic orders were compared without spin–orbit coupling, which is strong on Os, and can change which is lowest.", "r²SCAN can choose the wrong magnetic order, or give one to a crystal that really has none."], "caution": "Some of these results are doubtful; see the notes after them.", "values": {"conductivity_W_per_m_K": 0.61, "conductivity_by_axis_W_per_m_K": {"a": 0.58, "b": 0.58, "c": 0.67}, "isotopically_pure_conductivity_W_per_m_K": 0.62, "conductivity_in_100_nm_grains_W_per_m_K": 0.58, "conductivity_by_axis_within_one_100_nm_grain_W_per_m_K": {"a": 0.55, "b": 0.55, "c": 0.65}, "frequency_below_which_heat_is_carried_in_100_nm_grains_cm-1": {"50%": 31, "90%": 325}, "percent_of_heat_by_the_lowest_three_branches_in_100_nm_grains": 67, "lattice_thermal_diffusivity_mm2_per_s": 0.27, "isochoric_heat_capacity_MJ_per_m3_K": 2.26, "heat_carriers": {"median_free_path_nm": 5.7, "median_speed_km_per_s": 1.7, "median_lifetime_ps": 3.3, "percent_of_heat_capacity_that_carries_half_the_heat": 0.5}, "frequency_below_which_heat_is_carried_cm-1": {"50%": 31, "90%": 177}, "percent_of_heat_by_frequency_cm-1": {"0 to 50": 74, "50 to 100": 10, "100 to 150": 5, "150 to 200": 2, "200 to 250": 0, "250 to 300": 0, "300 to 350": 1, "350 to 400": 2, "400 to 450": 2, "over 450": 5}, "percent_of_heat_by_branch": {"1": 21, "2": 28, "3": 20, "4": 2, "5": 1, "6": 2, "7 to 144": 25}, "modes_that_carry_the_most_heat": [{"branch": 3, "at": "q = (1/5, 0, 0)", "equivalent_wavevectors": 6, "frequency_cm-1": 27, "speed_km_per_s": 3.5, "lifetime_ps": 5.9, "percent_of_heat": 10.4}, {"branch": 2, "at": "q = (1/5, 0, 0)", "equivalent_wavevectors": 6, "frequency_cm-1": 15, "speed_km_per_s": 2.0, "lifetime_ps": 15, "percent_of_heat": 8.8}, {"branch": 2, "at": "q = (1/5, 0, 1/5)", "equivalent_wavevectors": 12, "frequency_cm-1": 22, "speed_km_per_s": 1.9, "lifetime_ps": 5.5, "percent_of_heat": 6.0}, {"branch": 1, "at": "q = (1/5, 0, 0)", "equivalent_wavevectors": 6, "frequency_cm-1": 12, "speed_km_per_s": 1.7, "lifetime_ps": 12, "percent_of_heat": 5.2}, {"branch": 1, "at": "q = (1/5, 0, 1/5)", "equivalent_wavevectors": 12, "frequency_cm-1": 21, "speed_km_per_s": 1.8, "lifetime_ps": 4.8, "percent_of_heat": 4.7}, {"branch": 3, "at": "q = (1/5, 0, 1/5)", "equivalent_wavevectors": 12, "frequency_cm-1": 38, "speed_km_per_s": 2.7, "lifetime_ps": 2.1, "percent_of_heat": 4.6}, {"branch": 3, "at": "q = (0, 0, 1/5)", "equivalent_wavevectors": 2, "frequency_cm-1": 32, "speed_km_per_s": 3.5, "lifetime_ps": 3.6, "percent_of_heat": 3.0}, {"branch": 2, "at": "q = (1/5, 1/5, 1/5)", "equivalent_wavevectors": 12, "frequency_cm-1": 29, "speed_km_per_s": 1.8, "lifetime_ps": 3.8, "percent_of_heat": 2.9}], "heat_capacity_weighted_anharmonic_linewidth_percent_of_frequency": 7.5, "that_linewidth_without_four_phonon_scattering_percent": 4.3, "cubic_forces_at_classical_thermal_displacements_percent_of_harmonic": 23, "four_phonon_percent_of_heat_carrying_phonons_scattering": 22, "tunnelling_percent_of_conductivity": 55}, "structure": {"cell": {"a": 10.954, "c": 7.853}, "sites": [["Ba", "4b", "1/3", "2/3", 0], ["Ba", "6c", 0.2639, 0, 0.2337], ["Os", "6c", 0.3886, 0, 0.7866], ["Cl", "2a", 0, 0, 0.4538], ["O", "6c", 0.2947, 0, 0.6109], ["O", "12d", 0.13, 0.5527, 0.2555], ["O", "12d", 0.1312, 0.3889, 0.9332]], "relaxed_in": "r²SCAN", "starting_structure": "a calculated one from the Materials Project"}, "ground_state": {"method": "r²SCAN", "program": "dft", "energy_above_hull_meV_per_atom": 0, "magnetic_order": "ferromagnetic", "kind_of_order_is_decided_in_this_method": false}, "notes_on_the_results": {"notes": ["The conductivity would be 15% higher without four-phonon scattering, and unchanged in the relaxation-time approximation.", "Our own correction for the longest sound waves, which phono3py's mesh samples poorly, gives 8% of the conductivity.", "The grains' walls are taken to scatter every phonon. The conductivity in grains includes 0.34 W/(m K) of tunnelling, which was calculated again with the walls' scattering added to the modes' widths. The values by axis within one grain include tunnelling.", "Tunnelling isn't calculated again for the mean values without four-phonon scattering and with one isotope of each element, but is held at 0.34 W/(m K).", "By the fitted force constants, the lowest optical mode at Γ is 43 cm⁻¹, with 40% of its kinetic energy on Ba (40% on Ba2), 39% on Os and 20% on O (10% on O1); and the lowest mode of the waves that double the cell, at M, is 25 cm⁻¹, moving the atoms mostly along c, with 47% of its kinetic energy on Ba (31% on Ba2 and 16% on Ba1), 37% on Os and 16% on O. Under 40 cm⁻¹ the fit can be off by tens of cm⁻¹, and can hide a weak instability. A mode can be low because its atoms are heavy, so these shares needn't show which atom is held most loosely.", "At 600 K its phonons are strongly damped. Heat then also shifts their frequencies, which is left out, and can change the value by a third or more.", "A separate calculation of its harmonic spectrum, by frozen waves, found no imaginary mode at its own wavevectors.", "The remaining notes are on the crystal's structure and ground state.", "The magnetic order is undecided, since the lowest states are too close to rank with confidence.", "The ground state's band edges weren't searched for again with spin–orbit coupling, so its gap with that may be too wide.", "Without a U, the gap in r²SCAN of a compound with moments on an open d shell can be several times too narrow."]}, "run_times": {"this_property": ["Drawing of randomly displaced supercells: 3 s on 4 vCPUs (AMD EPYC).", "r²SCAN single point, 34 runs (spin-polarised): from 36 s (144 atoms, 4 k-points) to 14 min (240 atoms, 12 k-points) on 16 vCPUs, summing to 92 min.", "PBEsol+U single point, 2 runs (48 atoms, 3×3×3 k-mesh, spin-polarised): 52 to 73 s each on 4 vCPUs (Intel Xeon).", "PBEsol+U single point (48 atoms, 80 k-points, spin-polarised): 55 s on 16 vCPUs (Intel Xeon).", "PBEsol+U search for the lowest filling of the orbitals (48 atoms, 2×2×2 k-mesh, spin-polarised, light settings): 48 s on 4 vCPUs (Intel Xeon).", "PBEsol+U relaxation (48 atoms, 3×3×3 k-mesh, spin-polarised, 7 steps): 93 s on 16 vCPUs (Intel Xeon).", "PBEsol+U single point with band energies, 2 runs (48 atoms, 80 k-points, spin-polarised): 57 s (bands at 24 k-points) and 86 s (bands at 17 k-points) on 16 vCPUs (Intel Xeon).", "PBEsol+U DFPT permittivity and Born charges with their ground state (48 atoms, 36 k-points, further k-points of its own for the field's response, spin-polarised): 5.7 min on 16 vCPUs (Intel Xeon).", "phono3py and FourPhonon, phonon Boltzmann transport with three-phonon scattering and randomly sampled four-phonon processes, after a fit of force constants to given forces (48 atoms, 125 three-phonon q-points): 5.0 min on 16 vCPUs (AMD EPYC).", "Together these used 29 vCPU-hours."]}}